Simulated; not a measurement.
{"what": "The passage of one Ru atom through graphene with a single C vacancy.", "series": ["Metals through graphene with a single C vacancy (the metal changes)", "Ru through graphene with a single C vacancy, under biaxial tension (the strain changes)", "Ru through openings in graphene (the opening changes)"], "method": "Plane-wave PAW DFT in our DFT code, with a smooth cutoff about 450 eV, Gaussian smearing of 0.05 eV, a dipole correction and a search for lower electronic states at each minimum and top. Structures, and every value that names no other method, are from r²SCAN+rVV10 on a shifted 2×2 k-mesh, at its own lattice constant. The values of HSE06+rVV10, rev-vdW-DF2, RPBE are single points at those structures, and not their own minima or saddles. HSE06's rVV10 has our DFT code's own fitted damping. RPBE has no dispersion. Each value under energies includes the change that r²SCAN+rVV10 gave on a shifted 4×4 k-mesh. The periodic cell is neutral, with one guest, and the sheet free-standing, with no substrate, metal film or field. Energies are static, with no zero-point or thermal terms, and with collinear spin and no spin–orbit coupling.", "search": "The learned potential PET-MAD-S 1.6 proposed the structures: it dropped the atom on up to ten spots of each face (or of one, where they're alike) and put it at 16 random places in the sheet, all within 2.3 Å of the defect's middle, and relaxed 15 ways through, of which 1 had its minima relaxed in DFT. The minima and tops given here were then relaxed in r²SCAN+rVV10, with every atom free and the cell fixed, the tops by a climbing elastic band. The atom was also dropped into the widest channel in r²SCAN+rVV10 itself. The path is the lowest over all those hops, which may be joined through copies by symmetry. Hops that looked far lower than the highest weren't climbed. No path was tried on which the atom stays behind in place of one of the sheet's, so a lower route may exist.", "lab_check": "The barriers are unchecked, as we found no measured one for a metal's passage through a known opening. Against related measurements, mostly on supported sheets or bulk crystals, r²SCAN+rVV10 missed two of our marks. Taking a top under the free atom's energy plus 0.3 eV as passable, it gave 4 of 5 reported outcomes (3 of them inferred with DFT's help), but not the only one that was blocked, Au at bilayer silica. For K on graphene it gave a binding 46% (0.46 eV) stronger, and a height just over 7% lower, than those on graphite, against marks of 25% and 7%. It met our marks on 6 bond lengths in graphene's holes (1.2% off on average; 4 are EXAFS fits of N-doped carbon powders) and on adatoms' sites and magnetism (5 of 6 right, but not Co's site).", "known_errors": "The search can miss a lower path or minimum. A second one, with other random starts and twice the effort, moved 5 of 58 random cases' barriers by over 0.1 eV: one down by 0.4 eV (53%), and four up by 8 to 14%. Another learned potential led DFT to a barrier over 0.1 eV lower in 2 of 27 (by 4 to 5%), and to such a deeper minimum in 1 of 28 (by 7% of its binding). Cells about twice as large moved 10 barriers by 0.05 eV on average (1.5% of their mean, but 45% of the smallest), and their binding energies by up to 7%, though the cases that depend most on the k-mesh weren't among them. In 4 cases VASP, on the same structures, differed by up to 0.02 eV in the barrier (at most 8%) and up to 0.13 eV in the binding energy (29% of that one).", "definitions": "A minimum counts if the guest has pulled none of the sheet's atoms from its place and lies within 3.1 Å of the defect's axis, or else only where no other was found. A landing is the lowest such one that an atom dropped from that side relaxed into, which can lie within the sheet, or at which the proposed paths stopped at over 0.5 Å from the middle on that side, if the way from there has the same top. A barrier is the path's top over that landing, so it leaves out the energy to get away again afterwards. The binding energy is the free atom's and the empty sheet's, less that of the deepest minimum that counts, which needn't lie on the path. A height is over the sheet's middle plane, as that lies about the atom. The solid metal is hcp Ru.", "empty_sheet": {"cell": "C71", "unstrained_lattice_constant_A": 2.455, "faces_are_alike": true, "widest_straight_channel_radius_to_the_nuclei_A": 1.4, "buckling_A": 0.01, "cell_moment_muB": {"r²SCAN+rVV10": 2.0, "HSE06+rVV10": 2.0, "rev-vdW-DF2": 1.87, "RPBE": 1.96}, "work_function_of_the_upper_face_eV": 4.51, "about": "This is the lowest form that was found from starts near the plain cut. One whose atoms have hopped to other sites could be lower.", "largest_move_as_the_opening_relaxed_A": 0.2}, "free_atom_moment_muB": {"r²SCAN+rVV10": 4.0, "HSE06+rVV10": 4.0, "rev-vdW-DF2": 4.0, "RPBE": 4.0}, "outcome": "In r²SCAN+rVV10 the opening holds the atom 7.1 eV more tightly than the perfect sheet does, so getting away costs more than passing.", "energies": {"barrier_from_above_eV": {"r²SCAN+rVV10": 4.03, "HSE06+rVV10": 4.21, "rev-vdW-DF2": 4.01, "RPBE": 4.18}, "binding_energy_eV": {"r²SCAN+rVV10": 8.54, "HSE06+rVV10": 8.35, "rev-vdW-DF2": 9.02, "RPBE": 8.03}, "top_over_the_free_atom_eV": {"r²SCAN+rVV10": -4.51, "HSE06+rVV10": -4.14, "rev-vdW-DF2": -5.01, "RPBE": -3.85}, "deepest_minimum_over_the_solid_metal_eV": {"r²SCAN+rVV10": -1.87}, "top_over_the_solid_metal_eV": {"r²SCAN+rVV10": 2.16}, "deepest_minimum_over_an_adatom_on_the_perfect_sheet_eV": {"r²SCAN+rVV10": -7.1, "HSE06+rVV10": -7.0, "rev-vdW-DF2": -7.2, "RPBE": -7.11}, "top_over_an_adatom_on_the_perfect_sheet_eV": {"r²SCAN+rVV10": -3.07, "HSE06+rVV10": -2.78, "rev-vdW-DF2": -3.18, "RPBE": -2.93}}, "agreement": {"barrier_from_above": "The 4 functionals span 0.20 eV (5% of r²SCAN+rVV10's value), and agree on the sign.", "binding_energy": "The 4 functionals span 0.99 eV (12% of r²SCAN+rVV10's value), and agree on the sign.", "top_over_the_free_atom": "The 4 functionals span 1.16 eV (26% of r²SCAN+rVV10's value), and agree on the sign."}, "rates": {"about": "log₁₀ of the passages a second of an atom at the upper landing, by Arrhenius's law with an assumed, and not calculated, attempt frequency of 10¹³ per second. It leaves out getting away on the far side, and the atom's leaving by easier ways.", "at_100_C": {"r²SCAN+rVV10": -41.4, "HSE06+rVV10": -43.9, "rev-vdW-DF2": -41.2, "RPBE": -43.5, "spread_in_decades": 2.7}, "at_400_C": {"r²SCAN+rVV10": -17.2, "HSE06+rVV10": -18.5, "rev-vdW-DF2": -17.0, "RPBE": -18.3, "spread_in_decades": 1.5}}, "landing_from_above": {"height_A": 1.3, "nearest_neighbours_A": {"C": [1.87, 1.87, 1.87]}, "guest_hirshfeld_moment_muB": 0.0, "guest_bader_charge_e": 0.62, "largest_move_of_a_sheet_atom_A": 0.71, "cell_moment_muB": {"r²SCAN+rVV10": 0.0, "HSE06+rVV10": 0.0, "rev-vdW-DF2": 0.0, "RPBE": 0.0}, "work_function_of_the_upper_face_eV": 3.82}, "top_of_the_path": {"height_A": -0.26, "nearest_neighbours_A": {"C": [1.77, 1.78, 1.78]}, "guest_hirshfeld_moment_muB": 0.76, "guest_bader_charge_e": 0.66, "largest_move_of_a_sheet_atom_A": 1.02, "cell_moment_muB": {"r²SCAN+rVV10": 0.96, "HSE06+rVV10": 0.0, "rev-vdW-DF2": 0.0, "RPBE": 0.73}, "about_the_moments": "On the finer k-mesh r²SCAN+rVV10 gives the cell 0.74 μB, so these moments, and the splitting of any levels, come partly from the coarser one.", "work_function_of_the_upper_face_eV": 4.57, "energy_of_bending_the_sheet_alone_eV": 2.53}, "path": {"about": "From above to below, in r²SCAN+rVV10, without the finer mesh. Energies count from the landing from above, and the images' include the smearing's entropy.", "steps": [{"minimum_eV": 0.0, "height_A": 1.3, "nearest_neighbours_A": {"C": [1.87, 1.87, 1.87]}}, {"hop": "climbed", "top_eV": 4.06, "images_height_A": [1.3, 1.23, 1.1, 0.79, -0.26, -1.3], "images_eV": [0.0, 0.32, 0.99, 2.04, 4.06, 0.0], "images_cell_moment_muB": [0.0, 0.0, 0.0, 0.0, 1.0, 0.0]}, {"minimum_eV": 0.0, "height_A": -1.3, "nearest_neighbours_A": {"C": [1.87, 1.87, 1.87]}}], "crosses_this_far_from_the_axis_A": 0.0}, "structures": {"about": "Cartesian positions in Å, from r²SCAN+rVV10, of the guest and of 24 of the sheet's atoms about its way.", "cell": [[14.728, 0.0, 0.0], [-7.364, 12.755, 0.0], [0.0, 0.0, 14.0]], "empty": ["C 1.19 -0.51 0.00", "C -1.14 1.99 0.00", "C 0.15 1.29 0.00", "C -1.18 3.46 0.00", "C 1.15 -1.98 0.00", "C 2.40 -2.75 0.00", "C 2.46 0.05 0.00", "C 3.68 -0.68 0.00", "C 1.28 2.10 0.00", "C 2.53 1.46 0.00", "C 0.02 4.21 0.00", "C 1.25 3.53 0.00", "C 3.66 -2.09 0.00", "C 3.73 2.15 0.00", "C -3.73 -0.74 0.00", "C -3.72 -2.15 0.00", "C -2.50 -2.86 0.00", "C -2.50 -0.04 0.00", "C -1.37 -0.79 0.00", "C -3.65 2.10 0.00", "C -2.43 1.38 0.00", "C 0.00 -4.21 0.00", "C -1.28 -2.15 0.00", "C -0.02 -2.79 0.00"], "landing_from_above": ["Ru 0.00 0.00 1.67", "C 1.35 -0.78 0.63", "C -1.24 2.17 0.32", "C 0.00 1.56 0.64", "C -1.23 3.56 0.07", "C 1.26 -2.16 0.32", "C 2.47 -2.85 0.07", "C 2.50 -0.01 0.32", "C 3.70 -0.71 0.07", "C 1.24 2.17 0.32", "C 2.46 1.42 0.26", "C 0.00 4.26 0.01", "C 1.23 3.56 0.07", "C 3.69 -2.13 0.01", "C 3.68 2.12 0.04", "C -3.70 -0.71 0.07", "C -3.69 -2.13 0.01", "C -2.47 -2.85 0.07", "C -2.50 -0.01 0.32", "C -1.35 -0.78 0.63", "C -3.68 2.12 0.04", "C -2.46 1.42 0.26", "C 0.00 -4.25 0.04", "C -1.26 -2.16 0.32", "C 0.00 -2.85 0.26"], "top_of_the_path": ["Ru 0.02 -0.01 -0.78", "C 1.55 -0.89 -0.88", "C -1.28 2.25 -0.49", "C 0.00 1.77 -0.81", "C -1.25 3.61 -0.15", "C 1.31 -2.24 -0.54", "C 2.50 -2.89 -0.18", "C 2.59 -0.01 -0.54", "C 3.76 -0.72 -0.18", "C 1.28 2.26 -0.52", "C 2.49 1.44 -0.44", "C 0.00 4.29 -0.05", "C 1.25 3.61 -0.17", "C 3.72 -2.15 -0.07", "C 3.69 2.13 -0.12", "C -3.75 -0.72 -0.15", "C -3.72 -2.15 -0.05", "C -2.50 -2.89 -0.17", "C -2.59 -0.02 -0.49", "C -1.53 -0.88 -0.81", "C -3.69 2.13 -0.09", "C -2.49 1.44 -0.40", "C 0.00 -4.26 -0.12", "C -1.31 -2.24 -0.52", "C 0.00 -2.88 -0.44"]}, "run_times": ["relaxation with r²SCAN+rVV10 in our DFT code (2 atoms): 4 s on 8 vCPUs (AMD EPYC).", "starting structures, relaxed by the learned potential PET-MAD-S 1.6 (71 atoms): 60 s on 4 vCPUs (AMD EPYC).", "r²SCAN+rVV10 relaxations in our DFT code, with searches for lower electronic states, 17 runs (71 to 72 atoms): 144 to 320 s each on 16 vCPUs (AMD EPYC).", "a search for resting places and paths, by the learned potential PET-MAD-S 1.6 (72 atoms): 676 s on 8 vCPUs (AMD EPYC).", "r²SCAN+rVV10 climbing elastic band in our DFT code, with a search for lower electronic states at its top, 2 runs (72 atoms): 401 to 689 s each on 16 vCPUs (AMD EPYC).", "single points in our DFT code, with searches for lower electronic states, by r²SCAN+rVV10, rev-vdW-DF2, RPBE, 4 runs (1 to 72 atoms): 30 to 370 s each on 16 vCPUs (AMD EPYC).", "HSE06+rVV10 single point in our DFT code, started from r²SCAN+rVV10's, with searches for lower electronic states, 2 runs (1 to 72 atoms): 26 to 52 s each on one H200.", "HSE06+rVV10 single point in our DFT code, started from r²SCAN+rVV10's, with searches for lower electronic states, 2 runs (71 to 72 atoms): 23 to 29 s each on one H100.", "single points in our DFT code, with searches for lower electronic states, by r²SCAN+rVV10 (71 atoms): 97 s on 16 vCPUs (AMD EPYC).", "r²SCAN+rVV10 relaxation of the solid metal in our DFT code (2 atoms): 10 s on 8 vCPUs (AMD EPYC)."]}